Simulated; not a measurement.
{"formula": "YScIn", "space_group": "I4mm", "property": "optical response and colour of a metal", "method": {"name": "r²SCAN", "program": "dft", "known_error": "In our tests on 21 metals, its reflectance near 633 nm missed the measured one by 4 percentage points in the median, but by 19 to 28 in copper, TiN and AuAl₂, and in an earlier test by 38 in VN."}, "notes": ["The spectrum is that of independent particles, without local fields or spin–orbit coupling. The free electrons' damping isn't calculated, but taken as 0.1 eV. The transitions between bands are smeared by 0.1 eV, and their lifetimes, which would smooth peaks and dips, are left out.", "A reflectance is a flat surface's at normal incidence, and the colour is that of its mirror reflection in daylight. They and ε are means over polarisations. The film is free-standing and has that mean ε, and the sunlight is AM1.5G. The sphere is far smaller than the wavelength, and a value for a range is a mean over photon energy. The dip is the lowest clear local minimum from 390 to 750 nm, and its place is only rough.", "These are the figures of the magnetic order that is given, and can change much with that order. The plasma energy and colour can be far off if the moments are false.", "The lowest plasmon is taken as the first energy at which ε₁ rises through zero with an ε₂ under 2, or under 5 if that zero is sharp. The strongest peak of energy loss can lie far higher. Over 8 eV ε₁ often grazes zero, so the plasmon can be many eV wide, and another zero could have counted. Its energy hasn't been tested against measurement.", "The remaining notes are on the crystal's structure and ground state.", "r²SCAN can give a metal moments that are too large, or that the real one lacks, and can choose the wrong order."], "caution": "The crystal's structure or ground state is in some doubt; see the notes after the results.", "values": {"unscreened_plasma_energy_of_free_electrons_eV": 3.0, "least_unscreened_plasma_energy_over_polarisations_eV": 0.97, "polarisation_of_plasmon_and_onset": "across c", "lowest_plasmon_eV": 12.63, "interband_onset_eV": null, "reflectance_percent": {"450 nm": 50, "550 nm": 47, "633 nm": 51, "650 nm": 53}, "permittivity_at_633_nm": {"ε1": 0.06, "ε2": 17}, "dip_in_reflectance": {"wavelength_nm": 530, "reflectance_percent": 47}, "interband_ε2": {"0.5 eV": 19, "0.75 eV": 44, "1 eV": 28, "1.25 eV": 29, "1.5 eV": 22, "2 eV": 16, "3 eV": 13, "5 eV": 6.0}, "colour_CIELAB": {"L*": 75, "a*": 3, "b*": -1, "C*": 4}, "sunlight_absorbed_by_an_opaque_piece_percent": 46, "daylight_through_a_10_nm_film_percent": 29, "width_of_hyperbolic_range_eV": 0.11, "absorption_of_a_small_sphere_in_water_um2_per_um3": {"400 to 700 nm": 17, "700 to 1350 nm": 5.6}, "mean_interband_ε2_from_800_to_2500_nm": 30}, "structure": {"cell": {"a": 3.645, "c": 11.801}, "sites": [["Y", "2a", 0, 0, 0], ["Sc", "2a", 0, 0, 0.3104], ["In", "2a", 0, 0, 0.6718]], "relaxed_in": "r²SCAN", "starting_structure": "a calculated one from the Alexandria database"}, "ground_state": {"method": "r²SCAN", "program": "dft", "energy_above_hull_meV_per_atom": 99, "magnetic_order": "antiferromagnetic"}, "notes_on_the_results": {"notes": ["The free electrons' plasma energy is 3.00 eV (3.6 across c and 1.0 along c). The plasmon is given for light polarised across c, where the crystal conducts best. That polarisation's ε₁ first rises through zero at 0.52 eV, but with an ε₂ of 26 that is too damped to count as a plasmon. The lowest zero that is sharp, or has little loss, is the plasmon at 12.63 eV.", "Up to 8 eV, the mean ε₂ of the transitions between bands has a local peak of 44 at 0.8 eV. For light polarised across c, the ε₂ of the transitions between bands is already over 1 at 0.3 eV, the lowest energy that is looked at, so no onset is given. A clear window, in which it stays under 1 just above the plasmon, is looked for only where the plasmon lies under 5 eV.", "At 633 nm, by axis, ε is −2.0 + 16i across c and 4.2 + 19i along c. Depending on the polarisation, it reflects 52% across c and 49% along c, a contrast of 3 points.", "The absorption of a small sphere of it in water has no strong, clear peak between 0.5 and 5 eV, but rises to 82 μm² per μm³ by 5 eV. The sphere's plasmon needs ε₁ near −3.5 and a small ε₂.", "From 0.3 eV, the lowest energy that is looked at, to 0.41 eV the crystal is hyperbolic: ε₁ is negative for one polarisation and positive for another, and in both larger in size than ε₂. The loss matters least at 0.30 eV, where ε is −94 + 55i across c and 38 + 19i along c. Its upper end is set by the negative ε₁, and just beyond it ε is −27 + 27i across c.", "The remaining notes are on the crystal's structure and ground state.", "The crystal's relaxation moved far from the starting structure.", "Another structure of this formula, one from Alexandria in space group P6_3/mmc, lies 81 meV per atom below the crystal."]}, "run_times": {"this_property": ["r²SCAN single point with independent-particle optics (6 atoms, 1,350 k-points, 100 bands, k·p interpolation between the k-points, spin-polarised): 1.8 min on 16 vCPUs (Intel Xeon)."]}}